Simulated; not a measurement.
{"formula": "C16H12N2O", "space_group": "P1", "property": "relaxed structure and formation energy", "method": {"name": "r²SCAN+rVV10", "program": "dft", "known_error": "On molecular and organic crystals with hydrogen in our tests, none with a Hubbard U, it put 14 formation energies 0.1 eV per atom below their measured enthalpies, and made volumes 5% too small, on average. Its competing phases and elements may have used any of our builds. Put on one zero, their energies agreed within 0.13 meV per atom in nine of ten, but about one magnetic run in fifty ended in another state."}, "notes": ["The hull is built from a list of measured and predicted phases of these elements, in the same method. Most of those were relaxed by a learned potential and then loosely by DFT, which in a few left the potential's cell as it was.", "The formation energy leaves out zero-point energy, which matters with so much hydrogen.", "The cohesive energy is relative to free atoms, and not to free molecules.", "An organic compound can lie far above the hull and still keep, since its bonds change only over high barriers.", "The groups are judged by their atoms' distances, and leave out bonds to metals.", "A label such as C1 counts that element's sites, in the structure's order.", "The formation energy is relative to graphite, H₂ molecules, O₂ molecules and N₂ molecules.", "Our list of phases has no other structure of this formula, so none was compared.", "In a crystal of molecules, the gap in r²SCAN+rVV10 was typically 35 to 45% narrower than by G₀W₀ in our tests."], "caution": "Some of these results are doubtful; see the notes after them.", "structure": {"cell": {"a": 8.039, "b": 8.186, "c": 11.52, "alpha": 96.02, "beta": 110.62, "gamma": 111.05}, "sites": [["C", "1a", 0, 0, 0], ["C", "1a", 0.017, 0.3381, 0.7958], ["C", "1a", 0.107, 0.303, 0.314], ["C", "1a", 0.1092, 0.0336, 0.3801], ["C", "1a", 0.1799, 0.1725, 0.3264], ["C", "1a", 0.318, 0.7224, 0.644], ["C", "1a", 0.3879, 0.7931, 0.2742], ["C", "1a", 0.4426, 0.8319, 0.1725], ["C", "1a", 0.447, 0.5347, 0.1269], ["C", "1a", 0.4687, 0.9986, 0.1436], ["C", "1a", 0.4747, 0.7058, 0.1001], ["C", "1a", 0.5177, 0.2615, 0.764], ["C", "1a", 0.5232, 0.7368, 0.6955], ["C", "1a", 0.5237, 0.039, 0.0458], ["C", "1a", 0.5319, 0.746, 0.0016], ["C", "1a", 0.5555, 0.9132, -0.0252], ["C", "1a", 0.5828, 0.6351, 0.6278], ["C", "1a", 0.6337, 0.1917, 0.6041], ["C", "1a", 0.6634, 0.8541, 0.8151], ["C", "1a", 0.6714, 0.2592, 0.7308], ["C", "1a", 0.775, 0.6533, 0.679], ["C", "1a", 0.7901, 0.2039, 0.5732], ["C", "1a", 0.8568, 0.8754, 0.8698], ["C", "1a", 0.8648, 0.3347, 0.8286], ["C", "1a", 0.8803, 0.4355, 0.3426], ["C", "1a", 0.8943, 0.8802, 0.4872], ["C", "1a", 0.9035, 0.4133, 0.9562], ["C", "1a", 0.8967, 0.1575, 0.4104], ["C", "1a", 0.9104, 0.7719, 0.7982], ["C", "1a", 0.9624, 0.2976, 0.3558], ["C", "1a", 0.9659, 0.024, 0.4242], ["C", "1a", 0.9811, 0.2753, 0.6692], ["H", "1a", 0.0098, 0.9242, 0.0732], ["H", "1a", 0.0609, 0.7865, 0.8374], ["H", "1a", 0.1019, 0.2815, 0.6459], ["H", "1a", 0.1462, 0.0654, 1.0028], ["H", "1a", 0.1653, 0.3903, 0.8696], ["H", "1a", 0.1609, 0.4105, 0.2712], ["H", "1a", 0.1635, 0.9296, 0.3877], ["H", "1a", 0.2477, 0.6784, 0.7082], ["H", "1a", 0.292, 0.18, 0.293], ["H", "1a", 0.2302, 0.626, 0.5496], ["H", "1a", 0.3163, 0.8535, 0.6349], ["H", "1a", 0.4464, 0.0974, 0.1988], ["H", "1a", 0.4773, 0.5432, 0.5341], ["H", "1a", 0.4859, 0.1354, 0.529], ["H", "1a", 0.5436, 0.1681, 0.0233], ["H", "1a", 0.557, 0.6482, 0.9472], ["H", "1a", 0.7353, 0.3806, 0.2624], ["H", "1a", 0.7354, 0.8236, 0.4555], ["H", "1a", 0.8203, 0.5752, 0.6247], ["H", "1a", 0.9357, 0.771, 0.4677], ["H", "1a", 0.9755, 0.5535, 0.3243], ["H", "1a", 0.8619, 0.4781, 0.4286], ["H", "1a", 0.959, 0.9346, 0.5916], ["H", "1a", 0.9589, 0.1057, 0.0284], ["O", "1a", 0.6074, 0.9637, 0.8804], ["O", "1a", 0.7449, 0.1466, 0.4471], ["N", "1a", 0.3465, 0.7649, 0.359], ["N", "1a", 0.3992, 0.2694, 0.7962], ["N", "1a", 0.4224, 0.3947, 0.1476], ["N", "1a", 0.9345, 0.4815, 0.0595]], "relaxed_in": "r²SCAN+rVV10", "before_relaxation": {"source": "a measured one from the Crystallography Open Database", "space_group": "P1", "cell": {"a": 8.16, "b": 8.451, "c": 11.629, "alpha": 97.92, "beta": 108.23, "gamma": 110.55}, "sites": [["C", "1a", 0, 0, 0], ["C", "1a", 0.0006, 0.3467, 0.8111], ["C", "1a", 0.094, 0.3099, 0.3368], ["C", "1a", 0.0996, 0.0489, 0.3866], ["C", "1a", 0.1653, 0.1861, 0.3403], ["C", "1a", 0.3308, 0.7475, 0.6839], ["C", "1a", 0.3808, 0.7951, 0.2892], ["C", "1a", 0.4449, 0.8362, 0.1902], ["C", "1a", 0.4547, 0.5484, 0.1422], ["C", "1a", 0.472, 0.9973, 0.1665], ["C", "1a", 0.4817, 0.7165, 0.1187], ["C", "1a", 0.5147, 0.2734, 0.7852], ["C", "1a", 0.5236, 0.7522, 0.7229], ["C", "1a", 0.5333, 0.0399, 0.0732], ["C", "1a", 0.5445, 0.758, 0.0239], ["C", "1a", 0.5701, 0.9203, 0.0027], ["C", "1a", 0.5749, 0.6499, 0.6474], ["C", "1a", 0.6363, 0.2006, 0.629], ["C", "1a", 0.6674, 0.861, 0.8356], ["C", "1a", 0.6691, 0.2713, 0.7523], ["C", "1a", 0.7638, 0.664, 0.6908], ["C", "1a", 0.7873, 0.2073, 0.5967], ["C", "1a", 0.8507, 0.8745, 0.8752], ["C", "1a", 0.8519, 0.3467, 0.8448], ["C", "1a", 0.8757, 0.434, 0.3802], ["C", "1a", 0.8849, 0.8815, 0.4857], ["C", "1a", 0.8864, 0.4281, 0.9711], ["C", "1a", 0.8913, 0.1587, 0.4308], ["C", "1a", 0.8931, 0.7742, 0.8001], ["C", "1a", 0.9539, 0.2995, 0.3834], ["C", "1a", 0.9601, 0.0316, 0.4334], ["C", "1a", 0.9695, 0.2785, 0.688], ["H", "1a", 0.0011, 0.9408, 0.0648], ["H", "1a", 0.0164, 0.7824, 0.8256], ["H", "1a", 0.0704, 0.2803, 0.6663], ["H", "1a", 0.1224, 0.0402, 0.9948], ["H", "1a", 0.1231, 0.3936, 0.8727], ["H", "1a", 0.1392, 0.4017, 0.3032], ["H", "1a", 0.1491, 0.9652, 0.3868], ["H", "1a", 0.2498, 0.6501, 0.7029], ["H", "1a", 0.2606, 0.1959, 0.3104], ["H", "1a", 0.2803, 0.734, 0.5949], ["H", "1a", 0.3372, 0.8552, 0.7286], ["H", "1a", 0.4483, 0.0777, 0.2144], ["H", "1a", 0.4858, 0.5735, 0.5694], ["H", "1a", 0.5132, 0.1487, 0.5678], ["H", "1a", 0.55, 0.1482, 0.0574], ["H", "1a", 0.5688, 0.6783, 0.9759], ["H", "1a", 0.7402, 0.3771, 0.354], ["H", "1a", 0.7533, 0.8521, 0.4692], ["H", "1a", 0.797, 0.5945, 0.6414], ["H", "1a", 0.8975, 0.7812, 0.4464], ["H", "1a", 0.9058, 0.4974, 0.3218], ["H", "1a", 0.9304, 0.5144, 0.4628], ["H", "1a", 0.9559, 0.9153, 0.575], ["H", "1a", 0.9716, 0.0989, 0.0198], ["O", "1a", 0.6297, 0.9745, 0.9115], ["O", "1a", 0.7432, 0.1419, 0.472], ["N", "1a", 0.3317, 0.7672, 0.3684], ["N", "1a", 0.3969, 0.2819, 0.8151], ["N", "1a", 0.4312, 0.4148, 0.1595], ["N", "1a", 0.9126, 0.4949, 0.0708]]}}, "values": {"formation_energy_eV_per_atom": 0.006, "energy_above_hull_meV_per_atom": 247, "cohesive_energy_eV_per_atom": 5.28, "band_gap_eV": 3.02, "gap_is_direct": false, "least_direct_gap_eV": 3.05, "density_g_per_cm3": 1.29, "volume_Å3_per_atom": 10.3, "magnetic_order": "none", "covalent_groups_of_non_metals_per_formula_unit": {"C16H12N2O": 1}, "dimensions_of_bonding": 0, "is_polar": true, "nearest_neighbours_Å": {"C–H": 1.08, "C–N": 1.16, "C–O": 1.35, "C–C": 1.38}, "neighbours": {"C1, C6, C25 and C26": "3 H at 1.09 to 1.10 Å and 1 C at 1.49 to 1.50 Å", "C2, C3, C4, C5, C10, C14, C15, C17, C18, C21, C29 and C32": "1 H at 1.08 to 1.09 Å and 2 C at 1.38 to 1.40 Å (C–C–C 119 to 121°)", "C7, C9, C12 and C27": "1 N at 1.16 Å and 1 C at 1.42 Å (N–C–C 177 to 179°)", "C8, C11, C13, C20, C23, C24, C30 and C31": "3 C at 1.39 to 1.50 Å", "C16, C19, C22 and C28": "1 O at 1.35 to 1.40 Å and 2 C at 1.39 to 1.40 Å", "H1, H2, H3, H4, H5, H6, H7, H8, H9, H10, H11, H12, H13, H14, H15, H16, H17, H18, H19, H20, H21, H22, H23 and H24": "1 C at 1.08 to 1.10 Å", "O1 and O2": "2 C at 1.35 to 1.40 Å (119° apart)", "N1, N2, N3 and N4": "1 C at 1.16 Å"}, "lowest_mixture_of_other_formulas": [{"formula": "C", "share_of_atoms": 0.484}, {"formula": "NH3·H2O", "space_group": "Pbca", "share_of_atoms": 0.226, "formation_energy_eV_per_atom": -0.675}, {"formula": "CH4", "space_group": "I-43m", "share_of_atoms": 0.161, "formation_energy_eV_per_atom": -0.258, "structure_is_from": "the Materials Project"}, {"formula": "NH3", "space_group": "P2_13", "share_of_atoms": 0.129, "formation_energy_eV_per_atom": -0.365, "structure_is_from": "the Materials Project"}], "energy_above_that_mixture_meV_per_atom": 247}, "measured": ["Measured at an unlisted temperature: a = 8.160 Å, b = 8.451 Å, c = 11.629 Å, α = 97.92°, β = 108.23° and γ = 110.55° (Acta Crystallographica E, 2005; COD 2205003). The relaxed volume is 6.8% smaller. In the measured cell, the relaxed fractional coordinates put every atom but H within 0.26 Å of its measured place, and every H within 0.86 Å. A measured place of H is often rough, above all where it was found with X-rays, which hardly see H and put it too near the atom that it is bonded to. One C atom's nearest N in the measured crystal lies at 1.14 Å, and in the relaxed one those two lie 1.16 Å apart. Either the calculation or the measurement may be at fault, since published coordinates are often much less sure than the cell."], "notes_on_the_results": {"notes": ["DFT reaches this structure both by itself and after a learned potential has taken the relaxation's first steps. No distortion of lower symmetry was looked for, except any that an order of spins or orbitals brings, so the crystal may be unstable against one.", "The crystal's relaxation moved far from the starting structure.", "Its volume ends 7% smaller than in the measured structure from which it began. The calculation leaves out thermal and zero-point expansion.", "The strongest bonds, judged by their lengths, form separate C₁₆H₁₂ON₂ groups, and the shortest contact between those is H–H at 2.14 Å. Between atoms other than H it is C–O at 3.06 Å.", "No moments survive from a start with parallel spins.", "The band gap is indirect, from the zone-boundary point k = (0.5, −0.5, 0) to the zone-boundary point k = (0, 0.5, 0). The least direct gap lies at the zone-boundary point k = (0, 0.5, 0). Here k is in the reciprocal axes of the conventional cell."]}, "run_times": {"relaxation_and_ground_state": ["The learned potential PET-MAD, first guess at the structure, which DFT may not use (62 atoms): 84 s on 4 vCPUs (AMD EPYC).", "r²SCAN+rVV10 single point, 2 runs (62 atoms, 18 k-points, spin-polarised): 18 to 26 s each on 16 vCPUs (AMD EPYC).", "r²SCAN+rVV10 relaxation, 3 runs (62 atoms): from 33 s (60 k-points, 2 steps) to 37 s (12 k-points, 15 steps) on 16 vCPUs (AMD EPYC), summing to 1.8 min.", "r²SCAN+rVV10 single point with band energies, 3 runs (62 atoms, 18 k-points): from 25 s (bands at 30 k-points) to 48 s (bands at 97 k-points) on 16 vCPUs (AMD EPYC), summing to 1.9 min.", "Together these used 76 vCPU-minutes."]}}